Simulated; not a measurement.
{"formula": "Li2CeCoO4", "space_group": "I-42m", "property": "Bader charges", "method": {"name": "r²SCAN+U (U = 1 eV on Ce and 2.3 eV on Co), with Bader's analysis of the density", "program": "our DFT code", "known_error": "In our tests on over 100 crystals, our DFT code's and VASP's mean charges of an element differed by 0.01 e in the median, and by about 0.3 e at most, in perchlorates, where our DFT code's match a calculation with all the electrons."}, "notes": ["A Bader charge is not an oxidation state: in a salt it's usually smaller, and in an alloy it also counts how the atoms share the space.", "Our own script averages the atoms' charges, and gives any maximum of the density on a bond between two like atoms of a non-metal or metalloid to those atoms.", "The remaining notes are on the crystal's structure and ground state.", "In our tests on oxides, the gap in r²SCAN with a U missed measured ones by 0.5 eV on average, and was about as often too wide as too narrow.", "r²SCAN+U can choose the wrong magnetic order, or give one to a crystal that really has none."], "caution": "The crystal's structure or ground state is in some doubt; see the notes after the results.", "structure": {"cell": {"a": 5.212, "c": 6.451}, "sites": [["Li", "4d", 0, 0.5, 0.25], ["Ce", "2a", 0, 0, 0], ["Co", "2b", 0, 0, 0.5], ["O", "8i", 0.2327, 0.2327, 0.349]], "relaxed_in": "r²SCAN+U (U = 1 eV on Ce and 2.3 eV on Co)", "starting_structure": "a calculated one from the Alexandria database"}, "values": {"mean_charges_e": {"Li": 0.89, "Ce": 2.3, "Co": 1.33, "O": -1.35}, "mean_basin_volumes_Å3": {"Li": 2.9, "Ce": 16.1, "Co": 10.0, "O": 13.9}}, "ground_state": {"method": "r²SCAN+U", "program": "our DFT code", "energy_above_hull_meV_per_atom": 82, "magnetic_order": "antiferromagnetic"}, "notes_on_the_results": {"notes": ["The remaining notes are on the crystal's structure and ground state.", "The lowest calculated mixture of competing phases rests on the fitted energy of Co, with which that metal's compounds are usually off by 0.1 eV for each of its atoms, and seldom by over 0.3. Alloys and other metal-rich compounds of Co are left out in r²SCAN+U, and one of them might lower the mixture."]}, "run_times": {"this_property": ["Our DFT code, r²SCAN+U single point with Bader charges (16 atoms, 216 k-points, spin-polarised): 52 s on 4 vCPUs (Intel Xeon)."]}}